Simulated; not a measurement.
{"material": "TiCr₂ on BeTe(110)", "family": "metallic compounds on III–V and II–VI semiconductors", "design": {"semiconductor": "BeTe", "face": "(110)", "contact": "TiCr2"}, "name": "TiCr₂ on BeTe(110)", "semiconductor": "BeTe", "semiconductor_face": "(110)", "contact": "TiCr2", "contact_structure": "relaxed from COD 1525361", "contact_space_group": "P6_3/mmc", "spin": "none, so any magnetic order is left out", "terminating_element": null, "segregated_element": null, "method": "Periodic cells of alternating semiconductor and contact, each with two interfaces and its own orientation of the contact, which takes the strain. The learned potential PET-MAD chose each cell's endings and arrangement. Our DFT code then relaxed all but the semiconductor's middle in r²SCAN (PAW, 480 eV). A barrier joins r²SCAN's Fermi level to the bulk's HSE06 band edges through the electrostatic potential in that middle, with spin–orbit coupling in the valence edge. It and the interface energy are means of the cell's two interfaces. The interface energy is against the bulk semiconductor and the strained contact, whose strain energy is the learned potential's, at the chemical potentials given, which are in the middle of any range that is left free, and against the pure element for any added atoms. That with no reservoir has each cell at the potentials that favour it least, of those that the two crystals allow. A relaxation has settled once its forces are under 0.12 eV/Å and the next step promises under 0.03 eV, or once they are under 0.35 eV/Å and two steps have gained under 0.03 eV.", "check_against_measurements": {"summary": "This method failed its comparison with measurements on such contacts. Against 47 published barriers of cleanly laid contacts on III–V crystals, nearly all pure metals and two on an antimony-covered face, it was 0.30 eV off (root mean square), and 0.19 eV too low on average. The difference between two contacts on one crystal was 0.22 eV off, which is worse than the 0.17 eV of predicting none, though the difference between two semiconductors under one metal did beat that. These compounds, the ordered alloys and interface energies are unchecked. So these values are this method's, and aren't known to be a real contact's.", "properties": {}}, "notes": ["with one cell, the barrier is that of the arrangement found, and another search could give a different one", "every interface is clean and at 0 K; the search lets the outer 3 to 4 Å of each crystal mix, which for a reactive metal can take up most or all of the contact, as that may be only 11 Å thick", "the search is short and can miss the lowest arrangement, and the barriers have no image lowering or band bending", "the k-mesh is shifted to leave out the zone's centre, so states at a band's very edge aren't sampled; a negative barrier means that the Fermi level lies in the band, and its size is rough", "VASP supplied the band edges' small steps from the k-mesh to the true extrema, and the spin–orbit shift", "the comparison with measurements above has no II–VI crystal; in a separate one, electron barriers on ZnS, ZnTe and CdTe were nearly 0.4 eV too low"], "caution": "Some of these results are doubtful; see the notes after them.", "electron_barrier_eV": 1.27, "hole_barrier_eV": 1.14, "hse06_band_gap_eV": 2.41, "interface_energy_J_per_m2": 0.91, "interface_energy_with_no_reservoir_J_per_m2": 1.27, "values_are": "means over the cells", "cells_without_a_result": 0, "barrier_standard_error_eV": 0.14, "barrier_standard_error_is": "from the difference between a cell's two interfaces", "chemical_potentials_against_the_elements_eV": {"Be": -0.47, "Te": -0.47, "Ti": -0.12, "Cr": -0.06}, "cells": [{"contact_face": "(0001)", "contact_strains_percent": [-4.8, -6.7], "area_angstrom2": 90.6, "formula": "Be47Cr85Te54Ti50", "electron_barrier_eV": 1.27, "hole_barrier_eV": 1.14, "interface_energy_J_per_m2": 0.91, "rough_electron_barriers_at_the_semiconductors_upper_and_lower_faces_from_the_field_in_its_middle_eV": [1.41, 1.13], "depth_of_the_deepest_atom_whose_bonding_differs_from_the_bulks_angstrom": 4.4, "k_mesh": [4, 2, 1], "largest_force_eV_per_angstrom": 0.101, "relaxation_settled": true, "thickest_mixed_layer_angstrom": 0.0, "contact_atoms": 135, "contact_atoms_over_3.6_angstrom_from_the_semiconductors": 105, "structure_from_the_learned_potential": {"lattice_angstrom": [[-8.005, 0.0, 0.0], [-4.002, -11.32, 0.0], [1.472, 2.946, 46.848]], "species": ["Cr", "Cr", "Cr", "Cr", "Cr", "Cr", "Cr", "Cr", "Cr", "Cr", "Cr", "Cr", "Cr", "Cr", "Cr", "Ti", "Ti", "Ti", "Ti", "Ti", "Cr", "Cr", "Cr", "Cr", "Cr", "Ti", "Ti", "Ti", "Ti", "Ti", "Te", "Te", "Be", "Te", "Te", "Te", "Te", "Te", "Te", "Be", "Be", "Be", "Be", "Be", "Te", "Be", "Te", "Te", "Te", "Be", "Te", "Te", "Te", "Te", "Be", "Be", "Be", "Be", "Te", "Te", "Te", "Te", "Be", "Be", "Be", "Be", "Te", "Te", "Te", "Te", "Be", "Be", "Be", "Be", "Te", "Te", "Te", "Te", "Be", "Be", "Be", "Be", "Te", "Te", "Te", "Te", "Be", "Be", "Be", "Be", "Te", "Te", "Te", "Te", "Be", "Be", "Be", "Be", "Te", "Te", "Te", "Te", "Be", "Be", "Be", "Be", "Te", "Te", "Te", "Te", "Be", "Be", "Be", "Be", "Be", "Be", "Be", "Be", "Te", "Te", "Te", "Te", "Te", "Te", "Te", "Te", "Te", "Te", "Be", "Be", "Be", "Ti", "Ti", "Ti", "Ti", "Ti", "Cr", "Cr", "Cr", "Cr", "Cr", "Ti", "Ti", "Ti", "Ti", "Ti", "Cr", "Cr", "Cr", "Cr", "Cr", "Cr", "Cr", "Cr", "Cr", "Cr", "Cr", "Cr", "Cr", "Cr", "Cr", "Ti", "Ti", "Ti", "Ti", "Ti", "Cr", "Cr", "Cr", "Cr", "Cr", "Ti", "Ti", "Ti", "Ti", "Ti", "Cr", "Cr", "Cr", "Cr", "Cr", "Cr", "Cr", "Cr", "Cr", "Cr", "Cr", "Cr", "Cr", "Cr", "Cr", "Ti", "Ti", "Ti", "Ti", "Ti", "Cr", "Cr", "Cr", "Cr", "Cr", "Ti", "Ti", "Ti", "Ti", "Ti", "Cr", "Cr", "Cr", "Cr", "Cr", "Cr", "Cr", "Cr", "Cr", "Cr", "Cr", "Cr", "Cr", "Cr", "Cr", "Ti", "Ti", "Ti", "Ti", "Ti", "Cr", "Cr", "Cr", "Cr", "Cr", "Ti", "Ti", "Ti", "Ti", "Ti"], "cartesian_positions_angstrom": [[-7.384, -1.845, -16.342], [-9.452, -5.231, -16.311], [-7.408, -6.414, -16.291], [-1.435, -3.001, -16.302], [-5.403, -2.974, -16.301], [-5.408, -0.726, -16.288], [-1.432, -0.716, -16.279], [-3.411, -8.622, -16.265], [-5.425, -5.286, -16.269], [-5.445, -7.514, -16.24], [-5.453, -9.803, -16.254], [-9.444, -7.531, -16.241], [-3.41, -4.118, -16.234], [-7.407, -10.919, -16.225], [-9.425, -9.749, -16.217], [-7.435, -4.109, -15.005], [-11.422, -10.896, -14.896], [-3.375, -1.914, -14.81], [-3.41, -6.325, -14.766], [-7.432, -8.694, -14.643], [-8.808, -6.217, -14.16], [-4.762, -8.695, -14.094], [-8.705, -1.981, -14.084], [-8.775, -10.89, -14.015], [-4.774, -4.119, -13.96], [-6.043, -1.87, -13.848], [-6.161, -6.352, -13.78], [-6.073, -10.969, -13.772], [-10.171, -8.615, -13.712], [-1.957, -4.107, -13.609], [-7.111, -3.98, -12.32], [-7.723, -0.322, -12.278], [-6.09, -8.682, -12.218], [-4.055, -6.999, -12.116], [-3.88, -1.34, -12.125], [-8.17, -7.524, -12.036], [-2.202, -4.151, -10.284], [-9.948, -9.798, -9.957], [-6.008, -9.876, -10.018], [-4.038, 0.066, -9.934], [-11.912, -11.115, -9.863], [-2.051, -6.153, -9.188], [-2.024, -2.976, -8.16], [-6.033, -8.468, -8.052], [-8.05, -1.449, -8.091], [-9.963, -8.495, -7.919], [-3.969, -1.435, -8.032], [-8.032, -6.974, -8.029], [-3.969, -7.062, -7.99], [-6.014, -2.516, -7.605], [-10.006, -9.905, -6.004], [-6.004, -9.905, -6.004], [-6.004, -4.245, -6.004], [-2.001, -4.245, -6.004], [-8.005, -5.66, -6.004], [-4.002, -5.66, -6.004], [-4.002, 0.0, -6.004], [-8.005, 0.0, -6.004], [-8.005, -7.075, -4.002], [-4.002, -7.075, -4.002], [-4.002, -1.415, -4.002], [-8.005, -1.415, -4.002], [-6.004, -2.83, -4.002], [-2.001, -2.83, -4.002], [-6.004, -8.49, -4.002], [-10.006, -8.49, -4.002], [-6.004, -4.245, -2.001], [-2.001, -4.245, -2.001], [-6.004, -9.905, -2.001], [-10.006, -9.905, -2.001], [-4.002, 0.0, -2.001], [-8.005, 0.0, -2.001], [-4.002, -5.66, -2.001], [-8.005, -5.66, -2.001], [-4.002, -1.415, 0.0], [-8.005, -1.415, 0.0], [-4.002, -7.075, 0.0], [-8.005, -7.075, 0.0], [-6.004, -8.49, 0.0], [-10.006, -8.49, 0.0], [-2.001, -2.83, 0.0], [-6.004, -2.83, 0.0], [-6.004, -9.905, 2.001], [-10.006, -9.905, 2.001], [-2.001, -4.245, 2.001], [-6.004, -4.245, 2.001], [-4.002, -5.66, 2.001], [-8.005, -5.66, 2.001], [0.0, 0.0, 2.001], [-4.002, 0.0, 2.001], [-4.002, -7.075, 4.002], [-8.005, -7.075, 4.002], [-8.005, -1.415, 4.002], [-4.002, -1.415, 4.002], [-2.001, -2.83, 4.002], [-6.004, -2.83, 4.002], [-10.006, -8.49, 4.002], [-6.004, -8.49, 4.002], [-2.001, -4.245, 6.004], [-6.004, -4.245, 6.004], [-10.006, -9.905, 6.004], [-6.004, -9.905, 6.004], [0.0, 0.0, 6.004], [-4.002, 0.0, 6.004], [-8.005, -5.66, 6.004], [-4.002, -5.66, 6.004], [-8.004, -7.097, 7.994], [-4.008, -7.096, 7.996], [-8.01, -1.427, 8.01], [-4.003, -1.429, 8.01], [-10.01, -8.506, 8.042], [-6.009, -2.854, 8.058], [-2.005, -2.857, 8.062], [-6.007, -8.526, 8.068], [-8.013, -5.279, 9.512], [-4.005, -5.278, 9.517], [-8.011, -10.928, 9.535], [-4.0, -10.929, 9.538], [-6.01, -4.175, 10.14], [-10.007, -9.784, 10.129], [-2.005, -4.164, 10.151], [-6.006, -9.824, 10.171], [-5.978, -1.222, 13.044], [-3.882, -8.929, 13.834], [-1.939, -1.131, 13.834], [-3.941, -4.631, 13.873], [-8.036, -9.21, 13.968], [-8.052, -4.861, 14.006], [-5.902, -3.307, 14.261], [-7.838, -2.164, 14.267], [-5.938, -7.955, 14.389], [-1.944, -3.418, 15.613], [-5.93, -10.248, 15.648], [-5.946, -5.655, 15.727], [-9.947, -8.0, 15.716], [-5.961, -1.191, 15.763], [-11.284, -10.258, 16.062], [-3.254, -5.785, 16.078], [-3.314, -1.204, 16.07], [-7.272, -7.889, 16.089], [-7.278, -3.418, 16.123], [-4.613, -7.97, 16.663], [-0.613, -1.188, 16.661], [-4.602, -3.448, 16.679], [-8.605, -10.229, 16.707], [-8.619, -5.698, 16.742], [-2.609, -2.33, 18.18], [-4.638, -10.241, 18.181], [-2.607, -0.029, 18.186], [-2.596, -4.561, 18.203], [-10.604, -9.104, 18.2], [-4.623, -5.713, 18.209], [-2.599, -6.873, 18.211], [-6.59, -9.122, 18.205], [-6.612, -0.067, 18.209], [-6.59, -6.818, 18.221], [-8.647, -3.433, 18.22], [-8.628, -7.974, 18.218], [-6.592, -4.584, 18.233], [-4.635, -1.184, 18.22], [-6.6, -2.289, 18.241], [-0.617, -1.176, 19.754], [-8.606, -10.238, 19.759], [-4.601, -7.98, 19.755], [-8.61, -5.706, 19.777], [-4.597, -3.449, 19.763], [-7.279, -3.443, 20.276], [-3.28, -1.18, 20.257], [-11.282, -10.239, 20.255], [-7.276, -7.974, 20.267], [-3.276, -5.712, 20.263], [-5.95, -1.18, 20.779], [-5.948, -10.237, 20.767], [-9.95, -7.974, 20.774], [-5.945, -5.712, 20.782], [-1.947, -3.442, 20.772], [-7.963, -0.065, 22.322], [-7.96, -9.121, 22.326], [-3.958, -6.86, 22.329], [-7.961, -4.593, 22.335], [-3.959, -2.331, 22.328], [-1.93, -1.178, 22.324], [-9.928, -10.234, 22.326], [-5.926, -7.973, 22.329], [-9.93, -5.706, 22.332], [-5.924, -3.446, 22.333], [-7.963, -2.293, 22.329], [-3.957, -0.03, 22.327], [-3.956, -9.089, 22.326], [-7.96, -6.822, 22.336], [-3.955, -4.562, 22.334], [-5.95, -1.181, 23.877], [-5.948, -10.236, 23.88], [-9.951, -7.971, 23.883], [-5.949, -5.711, 23.892], [-1.948, -3.444, 23.888], [-7.28, -3.446, 24.391], [-3.279, -1.182, 24.386], [-11.281, -10.237, 24.383], [-7.279, -7.972, 24.39], [-3.276, -5.71, 24.393], [-0.608, -1.179, 24.889], [-8.608, -10.233, 24.885], [-4.609, -7.971, 24.895], [-8.61, -5.705, 24.901], [-4.608, -3.448, 24.896], [-6.602, -0.063, 26.431], [-6.6, -9.115, 26.446], [-2.601, -6.848, 26.451], [-6.604, -4.594, 26.458], [-2.604, -2.326, 26.453], [-6.605, -2.298, 26.438], [-2.599, -0.03, 26.444], [-10.604, -9.08, 26.441], [-6.608, -6.826, 26.465], [-2.602, -4.559, 26.457], [-4.636, -1.179, 26.436], [-4.635, -10.232, 26.446], [-8.638, -7.962, 26.449], [-4.638, -5.709, 26.461], [-8.642, -3.44, 26.455], [-0.61, -1.178, 28.001], [-8.602, -10.227, 27.976], [-4.612, -7.967, 28.009], [-8.612, -5.7, 28.021], [-4.61, -3.453, 28.004], [-7.284, -3.45, 28.513], [-3.281, -1.178, 28.514], [-11.28, -10.226, 28.496], [-7.28, -7.965, 28.531], [-3.287, -5.701, 28.53], [-5.945, -1.179, 28.964], [-5.946, -10.234, 29.015], [-9.952, -7.954, 29.0], [-5.962, -5.718, 29.055], [-1.958, -3.431, 29.031]]}, "structure_relaxed_in_r2scan": {"lattice_angstrom": [[-8.005, 0.0, 0.0], [-4.002, -11.32, 0.0], [1.493, 3.014, 47.06]], "species": ["Cr", "Cr", "Cr", "Cr", "Cr", "Cr", "Cr", "Cr", "Cr", "Cr", "Cr", "Cr", "Cr", "Cr", "Cr", "Ti", "Ti", "Ti", "Ti", "Ti", "Cr", "Cr", "Cr", "Cr", "Cr", "Ti", "Ti", "Ti", "Ti", "Ti", "Te", "Te", "Be", "Te", "Te", "Te", "Te", "Te", "Te", "Be", "Be", "Be", "Be", "Be", "Te", "Be", "Te", "Te", "Te", "Be", "Te", "Te", "Te", "Te", "Be", "Be", "Be", "Be", "Te", "Te", "Te", "Te", "Be", "Be", "Be", "Be", "Te", "Te", "Te", "Te", "Be", "Be", "Be", "Be", "Te", "Te", "Te", "Te", "Be", "Be", "Be", "Be", "Te", "Te", "Te", "Te", "Be", "Be", "Be", "Be", "Te", "Te", "Te", "Te", "Be", "Be", "Be", "Be", "Te", "Te", "Te", "Te", "Be", "Be", "Be", "Be", "Te", "Te", "Te", "Te", "Be", "Be", "Be", "Be", "Be", "Be", "Be", "Be", "Te", "Te", "Te", "Te", "Te", "Te", "Te", "Te", "Te", "Te", "Be", "Be", "Be", "Ti", "Ti", "Ti", "Ti", "Ti", "Cr", "Cr", "Cr", "Cr", "Cr", "Ti", "Ti", "Ti", "Ti", "Ti", "Cr", "Cr", "Cr", "Cr", "Cr", "Cr", "Cr", "Cr", "Cr", "Cr", "Cr", "Cr", "Cr", "Cr", "Cr", "Ti", "Ti", "Ti", "Ti", "Ti", "Cr", "Cr", "Cr", "Cr", "Cr", "Ti", "Ti", "Ti", "Ti", "Ti", "Cr", "Cr", "Cr", "Cr", "Cr", "Cr", "Cr", "Cr", "Cr", "Cr", "Cr", "Cr", "Cr", "Cr", "Cr", "Ti", "Ti", "Ti", "Ti", "Ti", "Cr", "Cr", "Cr", "Cr", "Cr", "Ti", "Ti", "Ti", "Ti", "Ti", "Cr", "Cr", "Cr", "Cr", "Cr", "Cr", "Cr", "Cr", "Cr", "Cr", "Cr", "Cr", "Cr", "Cr", "Cr", "Ti", "Ti", "Ti", "Ti", "Ti", "Cr", "Cr", "Cr", "Cr", "Cr", "Ti", "Ti", "Ti", "Ti", "Ti"], "cartesian_positions_angstrom": [[-7.436, -1.899, -16.434], [-9.49, -5.269, -16.386], [-7.459, -6.453, -16.379], [-1.474, -3.04, -16.375], [-5.457, -3.037, -16.384], [-5.439, -0.776, -16.403], [-1.463, -0.774, -16.388], [-3.443, -8.667, -16.396], [-5.483, -5.318, -16.368], [-5.473, -7.568, -16.345], [-5.471, -9.843, -16.38], [-9.476, -7.562, -16.366], [-3.457, -4.169, -16.355], [-7.448, -10.97, -16.35], [-9.446, -9.798, -16.349], [-7.489, -4.144, -15.057], [-11.439, -10.948, -15.084], [-3.443, -1.952, -14.943], [-3.482, -6.386, -14.935], [-7.466, -8.711, -14.789], [-8.882, -6.246, -14.234], [-4.796, -8.793, -14.174], [-8.722, -1.968, -14.152], [-8.816, -10.897, -14.131], [-4.856, -4.184, -14.11], [-6.096, -1.881, -14.036], [-6.193, -6.438, -13.947], [-6.115, -11.021, -13.999], [-10.192, -8.634, -13.961], [-2.102, -4.152, -13.803], [-7.108, -3.982, -12.397], [-7.758, -0.068, -12.456], [-6.153, -8.791, -12.315], [-4.03, -6.991, -12.281], [-3.854, -1.226, -12.254], [-8.223, -7.617, -12.154], [-2.289, -4.125, -10.274], [-9.946, -9.781, -9.888], [-6.006, -9.844, -10.034], [-4.027, 0.088, -9.966], [-11.918, -11.082, -9.927], [-2.051, -6.114, -9.205], [-2.031, -2.972, -8.165], [-6.027, -8.48, -8.056], [-8.049, -1.44, -8.119], [-9.964, -8.487, -7.886], [-3.958, -1.416, -8.043], [-8.027, -6.971, -8.036], [-3.974, -7.06, -7.994], [-6.006, -2.512, -7.633], [-10.006, -9.905, -6.004], [-6.004, -9.905, -6.004], [-6.004, -4.245, -6.004], [-2.001, -4.245, -6.004], [-8.005, -5.66, -6.004], [-4.002, -5.66, -6.004], [-4.002, 0.0, -6.004], [-8.005, 0.0, -6.004], [-8.005, -7.075, -4.002], [-4.002, -7.075, -4.002], [-4.002, -1.415, -4.002], [-8.005, -1.415, -4.002], [-6.004, -2.83, -4.002], [-2.001, -2.83, -4.002], [-6.004, -8.49, -4.002], [-10.006, -8.49, -4.002], [-6.004, -4.245, -2.001], [-2.001, -4.245, -2.001], [-6.004, -9.905, -2.001], [-10.006, -9.905, -2.001], [-4.002, 0.0, -2.001], [-8.005, 0.0, -2.001], [-4.002, -5.66, -2.001], [-8.005, -5.66, -2.001], [-4.002, -1.415, 0.0], [-8.005, -1.415, 0.0], [-4.002, -7.075, 0.0], [-8.005, -7.075, 0.0], [-6.004, -8.49, 0.0], [-10.006, -8.49, 0.0], [-2.001, -2.83, 0.0], [-6.004, -2.83, 0.0], [-6.004, -9.905, 2.001], [-10.006, -9.905, 2.001], [-2.001, -4.245, 2.001], [-6.004, -4.245, 2.001], [-4.002, -5.66, 2.001], [-8.005, -5.66, 2.001], [0.0, 0.0, 2.001], [-4.002, 0.0, 2.001], [-4.002, -7.075, 4.002], [-8.005, -7.075, 4.002], [-8.005, -1.415, 4.002], [-4.002, -1.415, 4.002], [-2.001, -2.83, 4.002], [-6.004, -2.83, 4.002], [-10.006, -8.49, 4.002], [-6.004, -8.49, 4.002], [-2.001, -4.245, 6.004], [-6.004, -4.245, 6.004], [-10.006, -9.905, 6.004], [-6.004, -9.905, 6.004], [0.0, 0.0, 6.004], [-4.002, 0.0, 6.004], [-8.005, -5.66, 6.004], [-4.002, -5.66, 6.004], [-8.004, -7.1, 7.987], [-4.0, -7.099, 7.988], [-8.002, -1.429, 8.009], [-4.003, -1.432, 8.007], [-10.004, -8.509, 8.034], [-6.003, -2.858, 8.056], [-1.999, -2.854, 8.059], [-6.002, -8.52, 8.057], [-8.008, -5.291, 9.514], [-3.991, -5.293, 9.519], [-8.008, -10.941, 9.548], [-3.995, -10.942, 9.558], [-6.0, -4.19, 10.119], [-10.002, -9.78, 10.115], [-1.996, -4.159, 10.142], [-6.004, -9.811, 10.154], [-6.084, -1.324, 12.965], [-3.899, -8.938, 13.85], [-1.978, -1.175, 13.913], [-3.962, -4.667, 13.886], [-8.097, -9.32, 14.076], [-8.094, -5.033, 14.156], [-5.892, -3.312, 14.321], [-7.87, -2.184, 14.321], [-5.923, -7.936, 14.397], [-1.92, -3.431, 15.726], [-5.962, -10.18, 15.738], [-5.901, -5.633, 15.78], [-9.941, -7.982, 15.777], [-5.934, -1.118, 15.698], [-11.265, -10.273, 16.027], [-3.199, -5.801, 16.053], [-3.41, -1.147, 16.054], [-7.286, -7.804, 16.078], [-7.273, -3.398, 16.171], [-4.61, -7.97, 16.694], [-0.624, -1.171, 16.691], [-4.604, -3.43, 16.708], [-8.615, -10.191, 16.762], [-8.619, -5.69, 16.825], [-2.613, -2.311, 18.186], [-4.638, -10.217, 18.177], [-2.611, -0.018, 18.188], [-2.606, -4.551, 18.215], [-10.615, -9.087, 18.215], [-4.618, -5.694, 18.208], [-2.608, -6.85, 18.217], [-6.608, -9.094, 18.2], [-6.614, -0.05, 18.197], [-6.596, -6.804, 18.219], [-8.647, -3.421, 18.238], [-8.637, -7.959, 18.243], [-6.594, -4.564, 18.253], [-4.637, -1.158, 18.207], [-6.601, -2.266, 18.236], [-0.614, -1.156, 19.773], [-8.618, -10.22, 19.786], [-4.618, -7.956, 19.775], [-8.622, -5.694, 19.811], [-4.603, -3.422, 19.782], [-7.287, -3.422, 20.314], [-3.283, -1.16, 20.281], [-11.293, -10.216, 20.28], [-7.289, -7.957, 20.303], [-3.291, -5.687, 20.298], [-5.957, -1.158, 20.791], [-5.96, -10.219, 20.793], [-9.97, -7.952, 20.805], [-5.958, -5.689, 20.806], [-1.956, -3.421, 20.806], [-7.973, -0.049, 22.36], [-7.977, -9.11, 22.373], [-3.974, -6.845, 22.37], [-7.976, -4.582, 22.384], [-3.967, -2.312, 22.366], [-1.931, -1.16, 22.369], [-9.938, -10.218, 22.366], [-5.937, -7.957, 22.369], [-9.939, -5.688, 22.376], [-5.931, -3.425, 22.375], [-7.972, -2.265, 22.369], [-3.967, -0.005, 22.363], [-3.975, -9.061, 22.364], [-7.975, -6.797, 22.376], [-3.971, -4.532, 22.374], [-5.958, -1.161, 23.931], [-5.959, -10.218, 23.935], [-9.963, -7.953, 23.935], [-5.959, -5.69, 23.942], [-1.958, -3.421, 23.941], [-7.287, -3.424, 24.448], [-3.285, -1.162, 24.446], [-11.29, -10.218, 24.438], [-7.288, -7.954, 24.447], [-3.286, -5.688, 24.449], [-0.611, -1.161, 24.952], [-8.616, -10.219, 24.946], [-4.614, -7.954, 24.95], [-8.617, -5.688, 24.957], [-4.614, -3.427, 24.952], [-6.604, -0.056, 26.512], [-6.601, -9.11, 26.517], [-2.6, -6.843, 26.518], [-6.601, -4.587, 26.522], [-2.601, -2.321, 26.524], [-6.602, -2.274, 26.519], [-2.597, -0.007, 26.515], [-10.605, -9.061, 26.507], [-6.6, -6.8, 26.526], [-2.601, -4.533, 26.522], [-4.638, -1.162, 26.515], [-4.64, -10.217, 26.516], [-8.642, -7.95, 26.516], [-4.64, -5.689, 26.526], [-8.643, -3.422, 26.524], [-0.615, -1.163, 28.095], [-8.615, -10.218, 28.068], [-4.618, -7.95, 28.09], [-8.614, -5.684, 28.092], [-4.619, -3.432, 28.094], [-7.293, -3.433, 28.595], [-3.29, -1.162, 28.595], [-11.297, -10.211, 28.578], [-7.283, -7.952, 28.598], [-3.293, -5.682, 28.601], [-5.97, -1.16, 29.077], [-5.961, -10.224, 29.1], [-9.958, -7.938, 29.072], [-5.965, -5.694, 29.132], [-1.968, -3.412, 29.107]]}}], "notes_on_the_results": {"notes": ["in cell 1 the two interfaces together are rich in the semiconductor's anions, as the search could choose among a face's endings and add atoms; a real contact with fewer to draw on could have another barrier", "the search could add or remove atoms at the chemical potentials given, as if from a reservoir, and the interface energy includes what that gained; had the two crystals been their only source, with pure elements left over, the same cells would give 1.27 J/m², or less if those elements reacted in turn"]}, "run_times": ["structure search with the learned potential PET-MAD (236 atoms): 1,232 s on 16 vCPUs (AMD EPYC).", "r²SCAN relaxation in our DFT code (236 atoms): 727 s on 60 vCPUs (AMD EPYC).", "r²SCAN single point in our DFT code (236 atoms): 1,382 s on 60 vCPUs (Intel Xeon)."]}